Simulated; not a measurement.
{"formula": "YAg2Au4Al", "space_group": "R-3m", "property": "plasma frequency and Fermi velocity", "method": {"name": "r²SCAN", "program": "The DFT code and BoltzTraP2 26.3.1", "known_error": "In our tests on 28 metals, its plasma frequencies missed the measured ones by 13% in the median and were mostly too high, most of all in the magnets Fe and FeSn, at 1.7 and 2.6 times the measured."}, "notes": ["BoltzTraP2 interpolated the bands from 1030 irreducible k-points. The sums over the Fermi surface are at 300 K, without spin–orbit coupling. The plasma frequency is Drude's, unscreened. All electrons are taken to have one mean free path λ, which isn't calculated. Correlations that make electrons heavier are left out."], "structure": {"cell": {"a": 4.735, "c": 22.79}, "sites": [["Y", "3a", 0, 0, 0], ["Ag", "6c", 0, 0, 0.2564], ["Au", "6c", 0, 0, 0.1333], ["Au", "6c", 0, 0, 0.3872], ["Al", "3b", 0, 0, 0.5]], "relaxed_in": "r²SCAN", "starting_structure": "a calculated one from the Alexandria database"}, "values": {"plasma_frequency_eV": 5.92, "rms_fermi_velocity_1e5_m_per_s": 9.44, "resistivity_times_mean_free_path_1e-16_ohm_m2": 13.7, "lowest_plasma_frequency_eV": 5.24, "highest_plasma_frequency_eV": 6.23, "resistivity_times_mean_free_path_along_best_axis_1e-16_ohm_m2": 12.7, "resistivity_times_mean_free_path_along_worst_axis_1e-16_ohm_m2": 16.4}, "ground_state": {"method": "r²SCAN", "program": "dft", "energy_above_hull_meV_per_atom": 93, "magnetic_order": "none"}, "notes_on_the_results": {"notes": ["The plasma frequency is 6.23 eV in the ab plane and 5.24 along c, with a root mean square of 5.92. On their own k-mesh, these sums have 0.28 states per eV and atom at the Fermi level.", "The resistivity times λ is 12.7 × 10⁻¹⁶ Ω m² in the ab plane and 16.4 along c, with a harmonic mean of 13.7."]}, "run_times": {"this_property": ["r²SCAN single point with band energies, 2 runs (8 atoms, 338 k-points): 17 s (bands at 58 k-points) and 26 s (bands at 144 k-points) on 4 vCPUs (Intel Xeon).", "r²SCAN single point with band energies, 5 runs (8 atoms, 338 k-points): from 13 s to 30 s (both of those: bands at 320 k-points) on 16 vCPUs, summing to 91 s.", "BoltzTraP2, band interpolation and Boltzmann transport, 4 runs (8 atoms, 5 bands): from 8 s (144 irreducible k-points) to 14 s (58 irreducible k-points) on 4 vCPUs (AMD EPYC), summing to 45 s.", "Together these used 30 vCPU-minutes."]}}